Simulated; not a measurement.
{"formula": "Cu2HgSiTe3S", "space_group": "Cm", "property": "band gap under pressure", "method": {"name": "r²SCAN+rVV10, from cells of slightly less and more volume with the shape and atoms relaxed, at 0 K", "program": "dft", "known_error": "In our tests of r²SCAN on nine mostly stiff crystals without moments, the gap's dE/d ln V was on average 1.0 eV from the measured one and its dE/dP 7 meV per GPa, though a soft crystal's error per GPa can be many times that."}, "notes": ["The slopes leave out spin–orbit coupling, which can change them.", "The remaining notes are on the crystal's structure and ground state.", "r²SCAN+rVV10 puts Cu's and Ag's filled d levels too high, so such a compound's gap is typically 0.6 to 1.1 eV too narrow, and can close."], "caution": "Some of these results are doubtful; see the notes after them.", "values": {"gap_slope_with_pressure_meV_per_GPa": 5.7, "gap_slope_with_log_volume_eV": -0.34, "least_direct_gap_slope_with_log_volume_eV": -1.51, "hydrostatic_bulk_modulus_GPa": 59.4}, "structure": {"cell": {"a": 8.411, "b": 8.466, "c": 7.002, "beta": 125.91}, "sites": [["Cu", "4b", 0, 0.2233, 0], ["Hg", "2a", 0.5018, 0, 0.4775], ["Si", "2a", 0.0093, 0, 0.455], ["Te", "2a", 0.6353, 0, 0.1895], ["Te", "4b", 0.1296, 0.2261, 0.7465], ["S", "2a", 0.0992, 0, 0.2227]], "relaxed_in": "r²SCAN+rVV10", "starting_structure": "a calculated one from the Open Quantum Materials Database"}, "ground_state": {"method": "r²SCAN+rVV10", "program": "dft", "energy_above_hull_meV_per_atom": 45, "band_gap_eV": 0.22, "band_gap_with_spin_orbit_eV": 0.16, "magnetic_order": "none"}, "notes_on_the_results": {"notes": ["With 1% less and more volume (steps of 0.01 in ln V), and the shape and atoms relaxed, the pressure changes by +0.61 and −0.58 GPa, which is a bulk modulus of 59.4 GPa. Each 1% of volume changes a by 0.38%, b by 0.30% and c by 0.32%, and the angles too.", "The r²SCAN+rVV10 gap changes by +5 meV when squeezed and by −2 meV when stretched, so dE/d ln V is −0.34 eV and dE/dP is 5.7 meV per GPa. The two sides differ, so that slope is rough.", "The least direct gap changes by +16 meV when squeezed and by −14 meV when stretched, so its dE/d ln V is −1.51 eV and its dE/dP is 25.5 meV per GPa.", "A slope of under 1 eV in the volume is within the method's error, so even its sign is unsure."]}, "run_times": {"this_property": ["r²SCAN+rVV10 relaxation in a fixed cell, 9 runs (8 atoms, 200 k-points): from 11 s (1 step) to 30 s (6 steps) on 16 vCPUs (AMD EPYC), summing to 3.1 min.", "r²SCAN+rVV10 single point with band energies, 3 runs (8 atoms, 120 k-points, bands at 172 k-points): 16 to 17 s each on 16 vCPUs (AMD EPYC), summing to 50 s.", "Together these used 63 vCPU-minutes."]}}